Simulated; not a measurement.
{"material": "amorphous Ti₀.₇Ta₀.₃O₁.₅₆N₀.₃₉ on GaN", "family": "amorphous insulators on GaN and silicon carbide", "design": {"channel": "GaN", "host": "Ti", "guest": "Ta", "share": 0.3, "nitrogen": 0.2}, "what": "one cell of amorphous Ti₀.₇Ta₀.₃O₁.₅₆N₀.₃₉", "formula": "Ta11Ti26N15O57", "method": "Quenched from the melt with the learned potential PET-MAD, which also gave the vibrations, and relaxed with its cell in r²SCAN (our DFT code). The gap with vibrations is from one snapshot, so its difference from the gap at rest is noisy. A gap is at Γ. It passes over one filled level for every 20 anions, and up to as many empty ones that are spread over fewer than ten atoms. Our DFT code is version 0.2.0, and VASP is version 6.6.1, in our patched build r10. PET-MAD gives forces in two ways, as the gradient of its energy and by a quicker direct prediction, which needn't agree with it. This cell was quenched with the gradient, and the glasses in the method's own check against measurements with the direct forces. The optical permittivity is from r²SCAN in VASP.", "check_against_measurements": {"summary": "Barriers for holes were compared with 18 photoemission values from three groups, mostly of simple oxides on GaN. A change of insulator within one group's values was 0.63 eV off, against 1.03 eV for predicting no change, but among the metal oxides alone it was hardly better than predicting no change. Barriers for electrons failed the same check (1.6 eV off, no better than no change), and oxynitrides, the interface's own dipole and the other properties are unchecked.", "properties": {"barrier for holes": {"bar": "missed, with an error in a change of 0.63 eV, where 0.5 was allowed and predicting no change gives 1.03", "least_change_taken_as_resolved": "0.65 eV"}}, "failed": {"barrier for electrons": "an error in a change of 1.63 eV, against a bar of 0.50 and 1.60 for predicting no change"}}, "known_limit": "Against 12 measured cases on GaN and SiC, ten of this method's conduction edges were within about 0.8 eV, as often high as low. MgO's was about 3 eV too low, and that of an oxide of Al and Ti 1.5 eV too high. So a change in the barrier for electrons between insulators was no better than predicting none.", "caveats": ["By our own rule, a cell is partly crystallised if its cations' strongest Bragg peak is over half a perfect crystal's. Glassy ones have 0.15 to 0.4 of it, and some lie between.", "The hybrid's gaps of these glasses can miss those of real films by about 2 eV either way. Silica's is 9.9 eV against a measured 8.9 (Afanas'ev and Stesmans, 2000), and MgO's barriers on GaN are 2.3 eV for holes and 0.1 for electrons, against a measured 1.2 and 2.8 (Supardan and colleagues, 2019)."], "quench_ps": 13.8, "partly_crystallised": false, "density_g_cm3": 4.732, "optical_permittivity_zz": 4.947, "gap_ev": {"r2scan": 2.866, "hse06": 3.846, "dielectric_dependent_pbe0": 4.2, "dielectric_dependent_pbe0_with_vibrations": 4.01}, "cations": {"Ta": {"anions_around": 5.818, "median_bond_angstrom": 2.0}, "Ti": {"anions_around": 5.038, "median_bond_angstrom": 1.909}}, "largest_force_left_ev_angstrom": 0.054, "structure_from_learned_potential": {"lattice_angstrom": [[11.552, 0.0, 0.0], [0.0, 11.552, 0.0], [0.0, 0.0, 11.552]], "sites_fractional": [["Ta", 0.1759, 0.1845, 0.6346], ["N", 0.6831, 0.3683, 0.0003], ["N", 0.767, 0.1925, 0.1112], ["Ta", 0.3775, 0.6349, 0.5526], ["O", 0.2604, 0.2552, 0.4978], ["N", 0.7456, 0.8334, 0.5195], ["O", 0.0902, 0.9348, 0.0396], ["O", 0.2203, 0.9905, 0.2011], ["O", 0.0393, 0.2139, 0.5457], ["O", 0.0108, 0.8615, 0.3344], ["O", 0.425, 0.9444, 0.1141], ["O", 0.8612, 0.3309, 0.4455], ["O", 0.0545, 0.4604, 0.5449], ["N", 0.2603, 0.0426, 0.6242], ["O", 0.097, 0.2894, 0.3235], ["Ta", 0.4733, 0.7809, 0.7731], ["Ti", 0.4793, 0.6081, 0.1536], ["O", 0.126, 0.5955, 0.3169], ["Ta", 0.6291, 0.53, 0.6362], ["Ti", 0.3966, 0.3584, 0.5314], ["O", 0.2117, 0.6563, 0.5751], ["Ta", 0.257, 0.299, 0.3265], ["Ti", 0.8015, 0.6876, 0.4813], ["O", 0.1683, 0.2879, 0.0131], ["Ti", 0.2291, 0.9741, 0.7745], ["O", 0.7247, 0.1007, 0.8917], ["O", 0.6618, 0.3655, 0.5717], ["O", 0.3357, 0.4822, 0.6531], ["Ti", 0.6498, 0.5203, 0.9446], ["Ti", 0.3796, 0.9519, 0.5479], ["O", 0.9404, 0.0242, 0.1773], ["O", 0.9224, 0.6383, 0.1625], ["O", 0.7178, 0.5039, 0.2386], ["Ti", 0.4312, 0.3359, 0.7938], ["Ti", 0.9929, 0.706, 0.3162], ["O", 0.1119, 0.7665, 0.1812], ["Ti", 0.842, 0.6238, 0.7809], ["O", 0.8145, 0.7171, 0.3205], ["N", 0.5965, 0.7284, 0.1695], ["N", 0.3191, 0.6288, 0.1467], ["Ti", 0.0702, 0.9282, 0.2027], ["Ta", 0.5701, 0.8637, 0.0752], ["O", 0.5127, 0.5467, 0.0125], ["O", 0.3254, 0.4309, 0.8965], ["Ta", 0.8563, 0.0691, 0.0496], ["Ti", 0.5275, 0.2034, 0.2734], ["Ti", 0.2366, 0.4224, 0.0397], ["Ti", 0.9582, 0.5452, 0.0317], ["O", 0.7954, 0.581, 0.6289], ["Ti", 0.2721, 0.5657, 0.2978], ["N", 0.0665, 0.0998, 0.7471], ["O", 0.3793, 0.914, 0.7791], ["Ti", 0.7656, 0.3555, 0.1482], ["Ti", 0.7535, 0.6464, 0.1887], ["Ti", 0.9905, 0.8128, 0.8533], ["O", 0.8102, 0.7707, 0.8508], ["Ti", 0.0644, 0.6121, 0.6004], ["O", 0.5277, 0.9954, 0.5493], ["N", 0.1243, 0.5324, 0.0275], ["O", 0.492, 0.4955, 0.5143], ["O", 0.3544, 0.6727, 0.8083], ["O", 0.2932, 0.4423, 0.4133], ["N", 0.5665, 0.8109, 0.9188], ["O", 0.678, 0.5662, 0.4579], ["O", 0.1211, 0.5451, 0.7553], ["N", 0.7132, 0.9428, 0.0438], ["O", 0.3807, 0.8011, 0.5939], ["N", 0.2391, 0.063, 0.9148], ["O", 0.5285, 0.2, 0.1113], ["O", 0.7514, 0.6033, 0.0275], ["O", 0.6797, 0.5863, 0.7998], ["Ti", 0.6022, 0.4467, 0.3707], ["N", 0.96, 0.1645, 0.9427], ["O", 0.505, 0.2301, 0.8794], ["Ti", 0.1307, 0.1834, 0.8967], ["O", 0.9052, 0.4121, 0.1058], ["O", 0.4832, 0.3069, 0.4065], ["O", 0.367, 0.6616, 0.3949], ["O", 0.8017, 0.9892, 0.7172], ["O", 0.6597, 0.311, 0.2877], ["O", 0.6147, 0.8924, 0.7304], ["O", 0.0269, 0.7172, 0.9634], ["O", 0.5374, 0.0529, 0.2951], ["O", 0.7354, 0.1128, 0.5212], ["O", 0.2729, 0.4088, 0.2005], ["O", 0.1224, 0.8628, 0.7852], ["O", 0.4231, 0.2644, 0.653], ["Ta", 0.6321, 0.2117, 0.9879], ["Ti", 0.775, 0.2593, 0.5598], ["O", 0.5459, 0.4339, 0.7633], ["N", 0.9665, 0.6716, 0.477], ["O", 0.897, 0.9547, 0.9015], ["N", 0.354, 0.1762, 0.269], ["Ti", 0.0146, 0.3398, 0.4573], ["O", 0.9022, 0.522, 0.8783], ["Ti", 0.1833, 0.694, 0.0646], ["Ta", 0.6883, 0.9642, 0.587], ["Ti", 0.2457, 0.9529, 0.0368], ["Ta", 0.7213, 0.9093, 0.8669], ["N", 0.5275, 0.6639, 0.6494], ["O", 0.3424, 0.9442, 0.3976], ["O", 0.9707, 0.7045, 0.7212], ["O", 0.2686, 0.8047, 0.9886], ["Ta", 0.9073, 0.1109, 0.7917], ["O", 0.2121, 0.2702, 0.7702], ["O", 0.8456, 0.2349, 0.7021], ["Ti", 0.2651, 0.5389, 0.7857], ["Ti", 0.3778, 0.0149, 0.2634], ["O", 0.4932, 0.503, 0.2722]]}, "structure_after_r2scan": {"lattice_angstrom": [[11.145, 0.157, -0.058], [0.157, 11.743, -0.263], [-0.058, -0.263, 11.689]], "sites_fractional": [["Ta", 0.2142, 0.197, 0.6341], ["N", 0.672, 0.3558, 0.9936], ["N", 0.7777, 0.1857, 0.0865], ["Ta", 0.3811, 0.6325, 0.5566], ["O", 0.2718, 0.2582, 0.4812], ["N", 0.7382, 0.8212, 0.5142], ["O", 0.057, 0.9676, 0.0627], ["O", 0.2104, 0.0016, 0.2167], ["O", 0.0638, 0.2199, 0.5551], ["O", 0.0073, 0.8674, 0.3554], ["O", 0.4222, 0.9466, 0.1222], ["O", 0.852, 0.3075, 0.4619], ["O", 0.0499, 0.4593, 0.528], ["N", 0.2708, 0.0447, 0.624], ["O", 0.0885, 0.2874, 0.3201], ["Ta", 0.4698, 0.7846, 0.7737], ["Ti", 0.4808, 0.6158, 0.1493], ["O", 0.1292, 0.609, 0.3099], ["Ta", 0.6351, 0.5199, 0.6387], ["Ti", 0.4037, 0.3605, 0.5238], ["O", 0.212, 0.6533, 0.5934], ["Ta", 0.2522, 0.3074, 0.3165], ["Ti", 0.799, 0.6768, 0.4801], ["O", 0.171, 0.307, 0.0127], ["Ti", 0.2241, 0.9867, 0.7767], ["O", 0.6924, 0.0814, 0.8712], ["O", 0.6553, 0.3539, 0.5986], ["O", 0.3395, 0.4799, 0.6502], ["Ti", 0.6382, 0.5007, 0.9346], ["Ti", 0.3824, 0.9449, 0.545], ["O", 0.9201, 0.0357, 0.2138], ["O", 0.9231, 0.6406, 0.1538], ["O", 0.7122, 0.5064, 0.2297], ["Ti", 0.4155, 0.3383, 0.7939], ["Ti", 0.9907, 0.7134, 0.3198], ["O", 0.0921, 0.7869, 0.1824], ["Ti", 0.8473, 0.6186, 0.7844], ["O", 0.8128, 0.7051, 0.3217], ["N", 0.6017, 0.7351, 0.1593], ["N", 0.3171, 0.6425, 0.1494], ["Ti", 0.0563, 0.9426, 0.2325], ["Ta", 0.5763, 0.8723, 0.0771], ["O", 0.5049, 0.5462, 0.0099], ["O", 0.3179, 0.4508, 0.8894], ["Ta", 0.88, 0.0515, 0.0581], ["Ti", 0.5316, 0.202, 0.2649], ["Ti", 0.2389, 0.44, 0.0372], ["Ti", 0.9478, 0.5312, 0.0321], ["O", 0.8019, 0.5778, 0.629], ["Ti", 0.2808, 0.5698, 0.2962], ["N", 0.0876, 0.1164, 0.7459], ["O", 0.3766, 0.9192, 0.7856], ["Ti", 0.7666, 0.3427, 0.1308], ["Ti", 0.7544, 0.6415, 0.1804], ["Ti", 0.9893, 0.8122, 0.8397], ["O", 0.8121, 0.7665, 0.852], ["Ti", 0.0596, 0.6057, 0.5971], ["O", 0.5295, 0.9963, 0.5578], ["N", 0.1199, 0.5456, 0.0315], ["O", 0.4956, 0.4967, 0.509], ["O", 0.347, 0.6834, 0.8076], ["O", 0.2959, 0.4444, 0.4103], ["N", 0.5645, 0.8217, 0.9209], ["O", 0.691, 0.5436, 0.4561], ["O", 0.1104, 0.5303, 0.7434], ["N", 0.7268, 0.9439, 0.0464], ["O", 0.3866, 0.7998, 0.6002], ["N", 0.2319, 0.0635, 0.9291], ["O", 0.5314, 0.1753, 0.1033], ["O", 0.7525, 0.5796, 0.021], ["O", 0.6885, 0.5705, 0.7994], ["Ti", 0.6035, 0.4493, 0.3531], ["N", 0.9681, 0.1563, 0.9398], ["O", 0.486, 0.2357, 0.8814], ["Ti", 0.1358, 0.1935, 0.9027], ["O", 0.9129, 0.4022, 0.1021], ["O", 0.5026, 0.312, 0.4005], ["O", 0.365, 0.665, 0.4038], ["O", 0.8189, 0.9705, 0.7147], ["O", 0.6618, 0.3134, 0.2625], ["O", 0.6176, 0.8806, 0.727], ["O", 0.0418, 0.7332, 0.9501], ["O", 0.5441, 0.0577, 0.2984], ["O", 0.7388, 0.0985, 0.5293], ["O", 0.2706, 0.4173, 0.1988], ["O", 0.1166, 0.878, 0.7746], ["O", 0.4032, 0.263, 0.6458], ["Ta", 0.6248, 0.1974, 0.9776], ["Ti", 0.7707, 0.2428, 0.5758], ["O", 0.5398, 0.4332, 0.777], ["N", 0.969, 0.6742, 0.4756], ["O", 0.8991, 0.9558, 0.9012], ["N", 0.3563, 0.1826, 0.262], ["Ti", 0.0111, 0.3266, 0.4618], ["O", 0.9165, 0.5181, 0.8735], ["Ti", 0.1699, 0.7068, 0.0703], ["Ta", 0.6945, 0.9538, 0.5914], ["Ti", 0.2254, 0.965, 0.0503], ["Ta", 0.7202, 0.9105, 0.865], ["N", 0.5307, 0.6556, 0.6554], ["O", 0.3491, 0.9435, 0.3945], ["O", 0.9723, 0.7025, 0.7154], ["O", 0.2521, 0.8206, 0.002], ["Ta", 0.9248, 0.099, 0.7895], ["O", 0.2349, 0.2711, 0.7841], ["O", 0.8485, 0.221, 0.7128], ["Ti", 0.2589, 0.5486, 0.7754], ["Ti", 0.3802, 0.0188, 0.2675], ["O", 0.4834, 0.5158, 0.2685]]}, "run_times": ["r²SCAN and HSE06 on the channel's crystal in our DFT code (4 atoms): 11 s on 16 vCPUs (Intel Xeon).", "melt and quench of the insulator on the channel with PET-MAD, 10 runs (286 atoms): 1,251 to 1,834 s each on 16 vCPUs (AMD EPYC).", "r²SCAN relaxation of the stack in our DFT code, 10 runs (376 atoms): 429 to 1,121 s each on 16 vCPUs (AMD EPYC).", "melt, quench and vibrations of the glass with PET-MAD, on its energy's gradient, 6 runs (109 atoms): 3,675 to 4,419 s each on 4 vCPUs (AMD EPYC).", "r²SCAN relaxation of the glass in our DFT code, 6 runs (109 atoms): 153 to 516 s each on 16 vCPUs (AMD EPYC, Intel Xeon).", "levels of the glass in our DFT code, once with HSE06 and twice with dielectric-dependent PBE0, 6 runs (109 atoms): 297 to 868 s each on 16 vCPUs (AMD EPYC, Intel Xeon)."]}